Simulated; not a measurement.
{"formula": "Ba2YInTe5", "space_group": "Cmc2_1", "property": "surface energy and band edges", "of": {"face": "(0 2 1)", "terminations": ["half a plane of Te, with Te at 0.80 Å beneath it as cut", "half a plane of Te, with Te at 0.20 Å beneath it as cut"]}, "method": {"name": "r²SCAN+rVV10 on a slab", "program": "dft"}, "notes": ["The cut leaves half of one plane on each side, and a face that ends in a whole plane can have very different values.", "The cut breaks 7.6 Ba–Te (3.52 to 3.73 Å), 2.5 In–Te (2.89 Å) and 2.5 Y–Te (3.27 Å) bonds per nm², besides 1.3 Ba–Te (4.11 Å) contacts, for the two new faces together.", "The slab's two sides differ, so its energy and stress are their means, and any pair of numbers is in the order of the terminations.", "The slab is bare and stoichiometric. A learned potential (PET-OMat) chose its cut.", "The values leave out spin–orbit coupling.", "The remaining notes are on the crystal's structure and ground state.", "Without spin–orbit coupling, a narrow gap in r²SCAN+rVV10 of a compound of Sb, Te, Hg or Tl can be too wide as well as too narrow.", "With spin–orbit coupling a gap in r²SCAN+rVV10 is usually too narrow, so it needn't be nearer the real one than the gap without."], "caution": "Some of these results are doubtful; see the notes after them.", "structure": {"cell": {"a": 4.545, "b": 20.228, "c": 14.189}, "sites": [["Ba", "4a", 0, 0.1191, 0], ["Ba", "4a", 0, 0.1304, 0.3663], ["Y", "4a", 0, 0.2088, 0.6642], ["In", "4a", 0, 0.444, 0.249], ["Te", "4a", 0, 0.049, 0.6316], ["Te", "4a", 0, 0.2922, 0.0207], ["Te", "4a", 0, 0.3097, 0.3174], ["Te", "4a", 0, 0.3563, 0.681], ["Te", "4a", 0, 0.4956, 0.921]], "relaxed_in": "r²SCAN+rVV10", "starting_structure": "a measured one from the Crystallography Open Database", "slab": {"atoms": 54, "thickness_A": 24.7, "surface_cell": {"a": 4.54, "b": 17.57, "gamma": 82.6}}}, "values": {"mean_surface_energy_J_per_m2": null, "ionisation_energy_eV": null, "electron_affinity_eV": null}, "ground_state": {"method": "r²SCAN+rVV10", "program": "dft", "energy_above_hull_meV_per_atom": 0, "magnetic_order": "none"}, "notes_on_the_results": {"notes": ["As cut, the slab has an electric field inside, from a polar cut or from charge that passes between its sides, and it wasn't relaxed. Another termination of this face needn't have one. Such a field tilts a slab's levels, and makes its energy depend on its thickness. So its figures are unreliable, and none is given as a value."], "on_the_method": {"known_error": "None applies, since it gives no value."}}, "run_times": {"this_property": ["The learned potential PET-OMat, first guess at the structure, which DFT may not use (18 atoms): 8 s on 4 vCPUs (AMD EPYC).", "The learned potential PET-OMat, screening and relaxations of candidate slabs, 4 runs (at most 128 atoms): from 65 s (1 face) to 7.8 min (15 faces) on 16 vCPUs (AMD EPYC), summing to 12 min.", "r²SCAN+rVV10 relaxation in a fixed cell, 6 runs (cell with vacuum): from 50 s (36 atoms, 8 k-points, 6 steps) to 11 min (144 atoms, 4 k-points, 6 steps) on 16 vCPUs, summing to 23 min.", "r²SCAN+rVV10 single point, 22 runs: from 12 s (18 atoms, 22 k-points) to 4.9 min (54 atoms, 48 k-points, cell with vacuum) on 16 vCPUs, summing to 37 min.", "r²SCAN+rVV10 single point, 2 runs (18 atoms): 38 s (20 k-points) and 51 s (30 k-points) on 4 vCPUs (AMD EPYC).", "r²SCAN+rVV10 single point with band energies, 3 runs (cell with vacuum): from 2.7 min (54 atoms, 14 k-points, bands at 18 k-points) to 21 min (144 atoms, 4 k-points, bands at 9 k-points) on 16 vCPUs, summing to 36 min.", "r²SCAN+rVV10 single point with band energies, 2 runs (18 atoms, bands at 1 k-point): 23 s (10 k-points) and 35 s (24 k-points) on 4 vCPUs (AMD EPYC).", "HSE06 single point (18 atoms, 24 k-points): 43 s on 32 vCPUs (Intel Xeon).", "HSE06 single point, 3 runs (cell with vacuum): from 3.2 min (36 atoms, 8 k-points) to 6.2 min (90 atoms, 2 k-points) on 16 vCPUs (AMD EPYC), summing to 13 min.", "Together these used 33 vCPU-hours.", "These runs were for 7 cuts of its faces together."]}}